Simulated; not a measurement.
{"formula": "ScTiSb", "space_group": "P4/nmm", "property": "electric field gradients and quadrupole couplings", "method": {"name": "r²SCAN", "program": "dft", "known_error": "In our tests on 74 crystals, none a known magnet or with a U, 83 quadrupole couplings lay typically 10% from the measured ones, but small ones can be far off, and in four salts with nearly degenerate d orbitals Fe's Mössbauer splittings were mostly 1.6 to 3 times too large."}, "notes": ["The gradients are for atoms at rest. Vzz is the tensor's principal value of largest size. A coupling is the size of eQVzz/h, for the isotope's tabulated quadrupole moment Q (Stone, IAEA, INDC(NDS)-0833, 2021).", "Spin–orbit coupling is left out, which can move the gradients at and beside Sb. In our tests it moved some heavy elements' by next to nothing, and Bi's in Bi₂Se₃ by over half.", "The gradients are those of the magnetic state, whose order, uneven filling of the orbitals or slight distortion can give a site a gradient or an asymmetry that the structure's symmetry forbids. Where it makes a site's atoms differ, the largest is given. An NQR line leaves out the hyperfine field of that order, which would split it.", "The remaining notes are on the crystal's structure and ground state.", "r²SCAN can give a metal moments that are too large, or that the real one lacks, and can choose the wrong order."], "caution": "Some of these results are doubtful; see the notes after them.", "values": {"sites": {"Sc": {"Vzz_1e21_V_per_m2": -2.38, "asymmetry": 0.01, "isotope": "45Sc", "quadrupole_coupling_size_MHz": 12.6, "highest_NQR_line_MHz": 2.71}, "Ti": {"Vzz_1e21_V_per_m2": 1.44, "asymmetry": 0.07, "isotope": "49Ti", "quadrupole_coupling_size_MHz": 8.61, "highest_NQR_line_MHz": 1.84}, "Sb": {"Vzz_1e21_V_per_m2": 0.84, "asymmetry": 0.65, "Vzz_axis": "at 63° to its shortest bond (to Ti)", "isotope": "121Sb", "quadrupole_coupling_size_MHz": 11.0, "highest_NQR_line_MHz": 3.07}}}, "structure": {"origin_choice": 2, "cell": {"a": 4.059, "c": 7.641}, "sites": [["Sc", "2c", 0.25, 0.25, 0.348], ["Ti", "2a", 0.75, 0.25, 0], ["Sb", "2c", 0.25, 0.25, 0.7343]], "relaxed_in": "r²SCAN", "starting_structure": "a calculated one from the Alexandria database"}, "ground_state": {"method": "r²SCAN", "program": "dft", "energy_above_hull_meV_per_atom": 0, "magnetic_order": "antiferromagnetic"}, "notes_on_the_results": {"notes": ["By Löwdin's projections, Sb's p orbital along the axis of Vzz holds 1.36 electrons, and the two across it 1.34 each on average. These counts move charge from anions to cations, so they compare only between sites with like neighbours, and to about 0.03 electron. In our tests an imbalance of under 0.2 electron followed the gradient poorly.", "At Sc and Ti, a coarser mesh of k-points may change the gradient by up to a quarter, or by 0.04 × 10²¹ V/m² where it is small.", "The remaining notes are on the crystal's structure and ground state.", "In its magnetic order, a distortion strains the crystal by up to 0.8% and shifts atoms by up to 0.02 Å, which is averaged out in the structure that is given."]}, "run_times": {"this_property": ["r²SCAN single point with electric field gradients, 2 runs (12 atoms, spin-polarised): 45 s (336 k-points) and 94 s (792 k-points) on 16 vCPUs (AMD EPYC).", "r²SCAN single point (12 atoms, 400 k-points, spin-polarised): 53 s on 16 vCPUs (AMD EPYC).", "Together these used 51 vCPU-minutes."]}}